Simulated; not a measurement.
{"formula": "BaSnO3", "space_group": "Pm-3m", "property": "the electronic and static permittivities, Born charges and optical vibrations at Γ", "method": {"name": "the dielectric response, starting from the crystal as relaxed in revPBE", "program": "our DFT code", "run_in": "revPBE", "as_run": ["Our DFT code calculated the response to a field and the vibrations at Γ by perturbation theory in revPBE, for the relaxed crystal. The k-mesh may be coarse for the vibrations. It wasn't refined further, since a small error in their forces would change the static permittivity by under 4%."], "by_quantity": ["birefringence: revPBE, of the electrons alone, at long wavelengths; in size", "refractive index: revPBE, of the electrons alone, at long wavelengths"], "in_general": "Perturbation theory gives the electronic permittivity and, except in most magnets, the Born charges. Where it can't take the ground state's functional, another stands in. Harmonic vibrations give the ions' part. Against measurements, r²SCAN's electronic permittivity was typically 5% off (HSE06's 2%), at worst 31% high or 66% low, and the top frequency 3%. Across 120 crystals, r²SCAN's static permittivity was typically 4% off below 20, and 21% above. Our DFT code gives the electrons' response and force constants. A repeat uses VASP. Our own scripts take slopes where runs give only forces or Berry phases, impose symmetry and sum rules, find the modes, and apply Gonze and Lee's formulas.", "caveats": ["In our tests r²SCAN's ε∞ was 7% above measurement in GaAs, but 29% in Cu₂O, whose band edge has d states."]}, "notes": ["Our DFT code calculated the response to a field and the vibrations at Γ by perturbation theory in revPBE, for the relaxed crystal. The k-mesh may be coarse for the vibrations. It wasn't refined further, since a small error in their forces would change the static permittivity by under 4%."], "caution": "Some of these results are doubtful; see the notes after them.", "values": {"electronic_permittivity": 5.42, "static_permittivity": 26.5, "refractive_index": 2.329, "birefringence": 0, "lowest_optical_vibration_at_Γ_in_cm⁻¹": 108, "highest_vibration_at_Γ_without_the_longitudinal_shift_in_cm⁻¹": 545, "highest_vibration_at_Γ_with_the_longitudinal_shift_in_cm⁻¹": 640}, "structure": {"cell": {"a": 4.204}, "sites": [["Ba", "1a", 0, 0, 0], ["Sn", "1b", 0.5, 0.5, 0.5], ["O", "3c", 0, 0.5, 0.5]], "relaxed_in": "revPBE", "starting_structure": "a measured one from the Crystallography Open Database"}, "notes_on_the_results": {"notes": ["Electronic permittivity ε∞, with the ions held: 5.42. Well below the gap and above the vibrations, the mean gives a refractive index of 2.329. In revPBE, whose gaps are usually too narrow, the least direct gap is only 0.80 eV, so the index and the figures that follow from it may be too large. In our tests r²SCAN's ε∞ was 7% above measurement in GaAs, but 29% in Cu₂O, whose band edge has d states.", "Born charges in e, as means over directions: Ba +2.76, Sn +4.52, O −2.43 (principal values −3.70, −1.79 and −1.79).", "Static permittivity, with the ions free and the cell held: 26.5. Of the 21.1 that the ions add to the mean, 10.2 comes from the vibration at 108 cm⁻¹ (kinetic energy 54% Ba, 24% Sn and 22% O) and 9.33 from that at 209 cm⁻¹ (67% O and 32% Sn). The polar vibrations' mean frequency, weighted by what each adds and taken over inverse squares, is 139 cm⁻¹.", "Optical vibrations at Γ, without the longitudinal shift, in cm⁻¹: 108* (×3), 191 (×3), 209* (×3), 545* (×3). Those marked * are infrared-active. The lowest one's kinetic energy is 54% Ba, 24% Sn and 22% O, and the highest one's 95% O. With the field that a long polar wave brings, the highest frequency in any direction is 640 cm⁻¹."], "on_the_method": {"caveats": ["In revPBE, whose gaps are usually too narrow, the least direct gap is only 0.80 eV, so the index and the figures that follow from it may be too large."]}}, "run_times": {"this_calculation": ["Our DFT code, revPBE DFPT Γ-point phonons, permittivity and Born charges with their ground state (5 atoms, 500 k-points, 1,152-point non-uniform k-mesh for the field's response in a reduced basis): 1.9 min on 4 vCPUs (Intel Xeon)."]}}